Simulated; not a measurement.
{"defect": "Ga in place of As (an antisite)", "place": "3.4 Å into the GaAs from interface 2, the lower As-terminated (001) face of GaAs under Al₂O₃", "stack": "Al₂O₃ on As-terminated GaAs(001)", "series": ["Ga on the As site of GaAs in a stack of Al₂O₃ on As-terminated GaAs(001), by its depth at interface 2, the lower As-terminated (001) face of GaAs under Al₂O₃"], "model": "The clean cell has 242 atoms and is 11.3 × 11.3 Å in the plane. It repeats 19 Å of GaAs and 12 Å of amorphous Al₂O₃, with no vacuum. The cell is a periodic stack of 19 Å of GaAs(001), at its own r²SCAN lattice in the plane, and 12 Å of amorphous Al₂O₃, of about 3.1 g/cm³. The channel's two faces have 12 As–Al and 4 As–H bonds, and 4 As–As between their own atoms. The film has just enough oxygen to close every shell. The learned potentials NEP89 and PET-MAD melted the film and cooled it over about 110 ps, with restraints that kept the faces' chosen bonds, the layers and a small dipole, and kept it from crystallising. It was chosen from several such quenches for a clean gap and a weak field in the channel, in r²SCAN. r²SCAN made and undid 24 defects in it, to let it settle, and relaxed its atoms and its period. A real interface has many local structures, and this is only one model. Its faces' As was allowed to bond to the film's metal but not to O, which sets a large dipole. Eight As atoms there are threefold. In HSE06 the film's bands, and probably its defects' levels with them, lie 1.0 eV lower against the channel than on a cation-terminated (001) face, and the barrier for electrons is 0.4 eV in place of 1.4. Measured barriers are nearer the latter.", "method": "Plane-wave PAW DFT in our DFT code, with waves that fade out about a cutoff of 510 eV and end at 561, the one k-point (¼, ¼, ¼) and 0.01 eV of Gaussian smearing. The meta-GGA r²SCAN and the screened hybrid HSE06 each relaxed all the atoms, at a fixed lattice. The learned potential PET-MAD, which knows no charge, relaxed 46 starts near this site and proposed 10 forms. Rough neutral single points, and then the relaxed states' orbitals, suggested which charges could be stable with the Fermi level between about -0.2 and 1.5 eV on HSE06's scale below. No charge past ±4 was tried, nor past ±2 in a cell that differs from the clean one only by an O atom or an added H. r²SCAN relaxed the likeliest forms, and some that were built by rule, with the charge +4, +3, +2, +1, 0, −1 or −2. In each charge that it held, it also relaxed any new form among the lowest two that another learned potential found from those forms and 32 or more distortions. That search had two rounds, whose starts and forms are counted together, repeats included. The second had more and other distortions, and handed up to twice as many forms to r²SCAN. HSE06 relaxed the lowest of them and further starts, with the charge 0, −1 or −2. Each charge's lowest state was then solved again, in every functional, with a free spin and a search for lower electronic states. A charge counts only if it stays at the defect. Its periodic images are removed by this study's own solution of Komsa and Pasquarello's model, with a Gaussian charge and a fitted dipole between layers of calculated permittivity, lined up at the far atoms. As a check, HSE06 relaxed each state again in a cell of twice the area, without that search. A layer's band edges are calculated apart, in the same functional on a k-mesh, and lined up by the potential at its inner atoms. They are the bulk material's, and lack a thin layer's confinement, though a monolayer's are those of the lone sheet. A crystal's have r²SCAN's shift from spin–orbit coupling, which nothing else has, and a glass's lie in the tails of its bands. No energy has vibrations or temperature.", "known_errors": "Against 10 measured levels of dangling bonds at Si and SiC under SiO₂, HSE06 was 0.58 eV off on average (28% of the gap). That failed our check, as it did no better between like cases than predicting no change. On Si its +1/0 levels were on average 0.31 eV too low (28%), and its 0/−1 levels 0.13 eV too high (12%). On SiC those of a C adatom over a second-layer C, which may not be the measured centre, were 2.01 eV too high (62%). Against 46 measured levels of main-group defects in bulk crystals, placed in the middle of such stacks' channels, HSE06 gave a value for 43, and was 0.13 eV off on average (7% of the gap). That missed our marks, but beat predicting no change between like cases. Against 24 measured levels of transition metals placed likewise, HSE06 was 0.18 eV off on average (13% of the gap). That passed our check. Against 9 measured levels in insulators, which are less surely assigned, HSE06 gave a value for 7, and was 0.54 eV off on average (8% of the insulator's calculated gap), mostly too low. That missed our marks, but beat predicting no change between like cases. Against 36 measured valence offsets at insulators, HSE06 was 0.73 eV off on average (36% of their size), mostly too low. That missed our marks, but beat predicting no change between like cases. HSE06's isotropic hyperfine couplings were a median of 22% from 9 measured ones. That missed our marks, but beat predicting no change between like cases. This stack's HSE06 barrier for holes from GaAs into amorphous Al₂O₃, as a mean over its interfaces, is 1.01 eV (36%) over the median of 3 laboratories' measurements, which span 0.7 eV. This stack's HSE06 barrier for electrons from the valence edge of GaAs into amorphous Al₂O₃, as a mean over its interfaces, is 1.87 eV (54%) under the median of 2 laboratories' measurements. A 4×4 k-mesh moved r²SCAN's formation energies of seven defects by up to 0.03 eV (about 1%) in a stack on Si that is 12 Å wide, and a Si vacancy's by 0.18 eV (about 5%) in one of 11 Å. The search for forms had one round unless the method says two, and it can miss a lower one, above all in a glass. After one round, a harder search put some charge over 0.1 eV lower in r²SCAN in 18 of 70 random defects, by 0.55 eV on average (19% of those formation energies) and up to 1.3. After two, a third round did so in 8 of 50 others, by 0.47 eV on average (23% of those formation energies) and up to 1.0. A state with fewer than two unpaired electrons had our DFT code's light search for lower electronic states, and its standard one lowered none of 180 such states. In 139 defects, VASP's r²SCAN levels on the same structures differed by 0.02 eV on average (0.8% of the first layer's HSE06 gap).", "notes": ["A cell of twice the area moves HSE06's energy of charge 0 by +0.26 eV, so the values aren't converged to better than that."], "conventions": "Edges, levels and orbitals count from each functional's own valence edge of GaAs, where that layer comes nearest to the defect. A formation energy has the Fermi level there, and exchanges atoms with α-Ga and grey As. A solid element has its r²SCAN structure, with rVV10 for As, a dense k-mesh, and no spin unless it's Cr, Mn, Fe, Co or Ni. A hybrid's energy for a metal is a doubtful zero, as the program often warned there of an unstable state, and its search lowered Co and Ni by 0.1 to 0.3 eV an atom. Atoms keep their numbers in the clean stack. The near atoms' places count from the defect's centre, with z across the layers. Each is at its periodic image nearest that, so a bond may cross the cell's edge. An IAO charge is an atom's charge in our DFT code's intrinsic atomic orbitals. A distortion includes any shift of whole layers against each other, which so small a cell can exaggerate.", "the_site_in_the_clean_stack_in_HSE06": {"atoms": [{"atom": "As20", "bonds_angstrom": ["Ga 2.470", "Ga 2.475", "Ga 2.489", "Ga 2.517"], "bond_angles_degrees": [102.9, 104.5, 108.7, 109.4, 111.0, 119.2], "iao_charge": -0.09}]}, "band_edges_eV": {"HSE06": {"GaAs": {"valence": 0.0, "conduction": 1.25}, "amorphous Al₂O₃": {"valence": -3.66, "conduction": 1.78}}, "HISS": {"GaAs": {"valence": 0.0, "conduction": 1.62}, "amorphous Al₂O₃": {"valence": -4.24, "conduction": 2.26}}, "TASK": {"GaAs": {"valence": 0.0, "conduction": 1.56}, "amorphous Al₂O₃": {"valence": -3.38, "conduction": 2.74}}, "r²SCAN": {"GaAs": {"valence": 0.0, "conduction": 0.85}, "amorphous Al₂O₃": {"valence": -3.07, "conduction": 1.3}}, "G₀W₀ from HSE06, in the bulk crystal, on HSE06's scale, with no like correction to the defect's levels": {"known_error": "G₀W₀'s edges aren't shown to be better than the hybrids'. It has no vertex terms or vibrations, its gap of Si is 1.41 eV, or 26% over the 1.12 measured at room temperature, and a start from r²SCAN made seven crystals' gaps 6 to 15% narrower.", "GaAs": {"valence": -0.58, "conduction": 0.91}}}, "lowest held charges as the Fermi level rises through the gap of GaAs": {"HSE06": ["0", "−1", "−2"], "HISS": ["0", "−1", "−2"], "TASK": ["0", "−1", "−2"], "r²SCAN": ["0", "−1", "−2"]}, "charge_transition_levels": [{"charges": "0/−1", "eV": {"HSE06": 0.51, "HISS": 0.62, "TASK": 0.35, "r²SCAN": 0.25}, "against GaAs": {"in the gap": ["HSE06", "HISS", "TASK", "r²SCAN"]}, "in_HSE06": {"both_charges_can_be_the_lowest": true, "from the edges of GaAs, eV": {"over_valence": 0.51, "under_conduction": 0.74}, "from the edges of amorphous Al₂O₃, eV": {"over_valence": 4.17, "under_conduction": 1.27}, "at the fixed atoms of charge 0": {"vertical_level_eV": 0.85, "relaxation_energy_eV": 0.34}, "at the fixed atoms of charge −1": {"vertical_level_eV": 0.22, "relaxation_energy_eV": 0.29}, "eV in a cell of twice the area": 0.37}}, {"charges": "−1/−2", "eV": {"HSE06": 0.82, "HISS": 0.99, "TASK": 0.74, "r²SCAN": 0.59}, "against GaAs": {"in the gap": ["HSE06", "HISS", "TASK", "r²SCAN"]}, "in_HSE06": {"both_charges_can_be_the_lowest": true, "mass_weighted_distortion_angstrom_root_u": 3.1, "from the edges of GaAs, eV": {"over_valence": 0.82, "under_conduction": 0.43}, "from the edges of amorphous Al₂O₃, eV": {"over_valence": 4.48, "under_conduction": 0.96}, "at the fixed atoms of charge −1": {"vertical_level_eV": 1.11, "relaxation_energy_eV": 0.3}, "at the fixed atoms of charge −2": {"vertical_level_eV": 0.54, "relaxation_energy_eV": 0.27}, "eV in a cell of twice the area": 0.7}}], "U = E(q+1) + E(q−1) − 2E(q), in eV, by q": {"−1": {"HSE06": 0.31, "HISS": 0.37, "TASK": 0.39, "r²SCAN": 0.34}}, "charge_states": [{"charge": "0", "formation_energy_eV": {"HSE06": 2.03, "HISS": 2.34, "r²SCAN": 1.93}, "in_HSE06": {"net_spin_moment_mu_B": 0, "atoms": [{"atom": "Ga243", "bonds_angstrom": {"Ga12": 2.443, "Ga15": 2.451, "Ga28": 2.681, "Ga31": 2.719}, "bond_angles_degrees": [81.9, 102.9, 108.8, 109.5, 111.1, 131.4], "iao_charge": -0.12}], "new_bonds_angstrom": {"Ga12–Ga243": 2.44, "Ga15–Ga243": 2.45, "Ga28–Ga243": 2.68, "Ga31–Ga243": 2.72}, "largest_move_of_a_host_atom_angstrom": {"within 5 Å": 0.26, "beyond": 0.16}, "localised_orbitals": [{"eV": 0.79, "spin": "both", "filling": 0.0, "share_on_the_near_atoms": 0.73, "largest_shares": {"Ga243": 0.2, "Ga31": 0.14, "Ga28": 0.11, "As21": 0.1}}], "included_correction_for_periodic_images_eV": -0.01, "near_atoms_angstrom": {"Ga243": [0.0, 0.0, 0.0], "Ga12": [-1.59, -1.5, -1.1], "Ga15": [1.72, 1.49, -0.91], "Ga28": [-1.23, 1.21, 2.05], "Ga31": [1.3, -1.26, 2.02], "As21": [2.68, -2.54, 0.28], "As19": [-2.65, 2.64, 0.53], "As4": [0.69, 3.51, -1.97], "As3": [-3.25, -0.29, -2.49], "As23": [2.91, 2.84, 0.72], "As17": [-2.95, -2.88, 0.43], "As2": [-0.69, -3.32, -2.5], "Ga13": [1.08, -3.99, -0.96], "As7": [3.45, 0.76, -2.5], "As34": [-0.08, -2.77, 3.37], "As35": [-2.87, -0.05, 3.35], "As39": [2.81, 0.04, 3.43]}}, "change of HSE06's formation energy in a cell of twice the area, eV": 0.26, "higher_forms_without_the_electronic_search": {"r²SCAN": [{"eV_higher": 0.54, "net_spin_moment_mu_B": 0, "new_bonds_angstrom": {"Ga15–Ga243": 2.41, "Ga28–Ga243": 2.41, "Ga31–Ga243": 2.39}}]}}, {"charge": "−1", "formation_energy_eV": {"HSE06": 2.54, "HISS": 2.96, "r²SCAN": 2.18}, "in_HSE06": {"net_spin_moment_mu_B": 1, "atoms": [{"atom": "Ga243", "bonds_angstrom": {"Ga12": 2.435, "Ga15": 2.443, "Ga28": 2.525, "Ga31": 2.547}, "bond_angles_degrees": [92.3, 102.0, 110.1, 110.6, 111.1, 125.4], "iao_charge": -0.26}], "new_bonds_angstrom": {"Ga12–Ga243": 2.44, "Ga15–Ga243": 2.44, "Ga28–Ga243": 2.53, "Ga31–Ga243": 2.55}, "largest_move_of_a_host_atom_angstrom": {"within 5 Å": 0.22, "beyond": 0.13}, "hirshfeld_spins": {"Ga243": 0.23, "Ga31": 0.16, "As21": 0.12, "Ga28": 0.11}, "hyperfine_couplings_MHz": [{"atom": "Ga31", "isotope": "Ga-69", "isotropic": 507.3, "principal_values": [453.4, 458.5, 610.0]}, {"atom": "Ga28", "isotope": "Ga-69", "isotropic": 439.2, "principal_values": [404.6, 408.7, 504.5]}, {"atom": "As21", "isotope": "As-75", "isotropic": 97.5, "principal_values": [52.0, 54.8, 185.7]}, {"atom": "As19", "isotope": "As-75", "isotropic": 99.4, "principal_values": [68.6, 70.8, 158.8]}], "localised_orbitals": [{"eV": 0.26, "spin": "up", "filling": 1.0, "share_on_the_near_atoms": 0.69, "largest_shares": {"Ga243": 0.17, "Ga31": 0.12, "As21": 0.1, "Ga28": 0.09}}, {"eV": 1.06, "spin": "down", "filling": 0.0, "share_on_the_near_atoms": 0.75, "largest_shares": {"Ga243": 0.2, "Ga31": 0.15, "Ga28": 0.11, "As21": 0.1}}], "included_correction_for_periodic_images_eV": 0.02, "near_atoms_angstrom": {"Ga243": [-0.02, -0.01, 0.14], "Ga15": [1.68, 1.42, -0.88], "Ga12": [-1.54, -1.48, -1.07], "Ga28": [-1.27, 1.25, 1.93], "Ga31": [1.34, -1.3, 1.86], "As21": [2.79, -2.66, 0.28], "As19": [-2.74, 2.72, 0.56], "As4": [0.67, 3.47, -1.94], "As3": [-3.23, -0.29, -2.47], "As23": [2.9, 2.82, 0.71], "As17": [-2.94, -2.88, 0.42], "As2": [-0.67, -3.33, -2.49], "Ga13": [1.12, -4.01, -0.96], "As7": [3.44, 0.72, -2.49], "As34": [-0.03, -2.77, 3.33], "As35": [-2.86, -0.03, 3.33], "As39": [2.8, -0.01, 3.39]}}, "change of HSE06's formation energy in a cell of twice the area, eV": 0.12, "higher_forms_without_the_electronic_search": {"HSE06": [{"eV_higher": 0.18, "net_spin_moment_mu_B": 1, "new_bonds_angstrom": {"Ga12–Ga243": 2.43, "Ga15–Ga243": 2.44, "Ga28–Ga243": 2.5, "Ga31–Ga243": 2.54}, "broken_bonds_angstrom": {"As3–Al184": 3.14}}], "r²SCAN": [{"eV_higher": 0.15, "net_spin_moment_mu_B": 1, "new_bonds_angstrom": {"Ga12–Ga243": 2.42, "Ga15–Ga243": 2.43, "Ga28–Ga243": 2.49, "Ga31–Ga243": 2.51}, "broken_bonds_angstrom": {"As3–Al184": 3.16}}]}}, {"charge": "−2", "formation_energy_eV": {"HSE06": 3.36, "HISS": 3.95, "r²SCAN": 2.77}, "in_HSE06": {"net_spin_moment_mu_B": 0, "atoms": [{"atom": "Ga243", "bonds_angstrom": {"Ga31": 2.408, "Ga28": 2.426, "Ga12": 2.426, "Ga15": 2.431}, "bond_angles_degrees": [100.9, 101.5, 109.8, 110.0, 110.6, 121.8], "iao_charge": -0.38}], "new_bonds_angstrom": {"Ga12–Ga243": 2.43, "Ga15–Ga243": 2.43, "Ga28–Ga243": 2.43, "Ga31–Ga243": 2.41}, "largest_move_of_a_host_atom_angstrom": {"within 5 Å": 0.22, "beyond": 0.13}, "localised_orbitals": [{"eV": 0.61, "spin": "both", "filling": 1.0, "share_on_the_near_atoms": 0.73, "largest_shares": {"Ga243": 0.18, "Ga31": 0.14, "As21": 0.1, "Ga28": 0.1}}], "included_correction_for_periodic_images_eV": 0.12, "near_atoms_angstrom": {"Ga243": [-0.01, -0.03, 0.22], "Ga15": [1.65, 1.37, -0.87], "Ga12": [-1.49, -1.47, -1.05], "Ga31": [1.36, -1.33, 1.7], "Ga28": [-1.3, 1.28, 1.8], "As21": [2.88, -2.74, 0.3], "As19": [-2.8, 2.77, 0.57], "As4": [0.67, 3.46, -1.93], "As3": [-3.22, -0.3, -2.46], "As23": [2.9, 2.79, 0.7], "As17": [-2.92, -2.89, 0.41], "As2": [-0.62, -3.36, -2.5], "Ga13": [1.17, -4.03, -0.94], "As7": [3.44, 0.71, -2.49], "As34": [0.01, -2.77, 3.3], "As35": [-2.83, -0.01, 3.3], "As39": [2.79, -0.07, 3.35]}}, "change of HSE06's formation energy in a cell of twice the area, eV": 0.0}], "to_add_to_HSE06's_formation_energies_eV": {"with Ga from GaAs that is in equilibrium with the element As": 0.93, "with As from GaAs that is in equilibrium with the element Ga": -0.93}, "charges_tried_and_not_held": {"r²SCAN": {"+4": "a hole lay in the stack's own filled states, wholly or in part", "+3": "the charge or a change of bonds went elsewhere in the stack", "+2": "the charge or a change of bonds went elsewhere in the stack", "+1": "the charge or a change of bonds went elsewhere in the stack"}}, "agreement_of_the_functionals": {"formation_energies_of_one_sign": "3 of 3"}, "run_times": ["r²SCAN relaxation in our DFT code (242 atoms): 146 s on 16 vCPUs (AMD EPYC).", "search of the defect's forms with the learned potential PET-MAD, 2 runs (242 atoms): 135 to 177 s each on 16 vCPUs (Intel Xeon).", "r²SCAN single point with a search for lower states in our DFT code (242 atoms): 100 s on 32 vCPUs (AMD EPYC).", "r²SCAN rough single points on the proposed forms in our DFT code, 2 runs (242 atoms): 36 to 238 s each on 16 vCPUs (AMD EPYC, AMD EPYC 9755).", "r²SCAN relaxation in our DFT code, 27 runs (242 atoms): 14 to 40 s each on one H100.", "relaxations with a learned potential, and not DFT, 6 runs (242 atoms): 5 to 11 s each on one shared H100.", "r²SCAN single point with a search for lower states in our DFT code, 3 runs (242 atoms): 14 to 19 s each on one H100.", "HSE06 relaxation in our DFT code, 2 runs (242 to 484 atoms): 32 to 51 s each on one H200.", "HSE06 single point with a search for lower states in our DFT code (242 atoms): 48 s on one H200.", "HSE06 relaxation in our DFT code, 7 runs (242 to 484 atoms): 19 to 105 s each on one H100.", "HSE06 single point with a search for lower states in our DFT code, 7 runs (242 atoms): 46 to 53 s each on one H100.", "HISS single point with a search for lower states in our DFT code, 3 runs (242 atoms): 60 to 62 s each on one H100.", "HISS single point with a search for lower states in our DFT code (242 atoms): 74 s on one H200.", "TASK single point with a search for lower states in our DFT code, 3 runs (242 atoms): 15 to 19 s each on one H100.", "TASK single point with a search for lower states in our DFT code (242 atoms): 99 s on 32 vCPUs (AMD EPYC)."]}